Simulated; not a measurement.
{"formula": "SrCrCoP2", "space_group": "I-4m2", "property": "orbital make-up of the electronic states", "method": {"name": "r²SCAN, with Löwdin's projections of the states", "program": "our DFT code", "known_error": "In our tests on 61 crystals, our DFT code and VASP agreed within 0.05 eV on a centre and 1 point on a share nine times in ten, but another choice of orbitals often changes a share by 10 to 60% of itself, and typically moves a centre by 0.1 eV, or by 0.3 for an early metal's d and 0.7 for a metal's p."}, "notes": ["Our DFT code projects the states on free atoms' orbitals, made orthogonal by Löwdin's method, and our own script averages over energy, so counts and shares are approximate.", "A shell's centre is the mean energy of the middle 80% of its filled states, over all its element's atoms, and its marks are the means around their 10% and 90% points. Its count includes its share of the bonds, so a formally empty shell has one too.", "Energies are from the Fermi level, and states are counted down to −12 eV, or −17 for Cr 3d and P 3p. A shell may have gaps between its marks, so its centre is a mean and needn't be a level. Weight in a distant band can pull a mark far out, and the centre too.", "Densities of states are of both spins, and are converged to about 5%, except beside narrow peaks and in dips. Those at the Fermi level are averaged over about 0.1 eV, so beside a steep edge they take in its tail.", "The rest of the states lies in shells that aren't named, such as most elements' outer s, or in no orbital, as between the atoms. Most metals' empty p shells aren't projected on, so their neighbours' counts and shares take in part of that weight.", "The empty d shell of Sr is projected on for the shares, and not for the counts.", "The d shell of Sr is wide enough to take in part of the neighbours' states, so its weight at the Fermi level can be too high.", "The remaining notes are on the crystal's structure and ground state.", "r²SCAN can give a metal moments that are too large, or that the real one lacks, and can choose the wrong order."], "caution": "The crystal's structure or ground state is in some doubt; see the notes after the results.", "structure": {"cell": {"a": 3.877, "c": 11.736}, "sites": [["Sr", "2a", 0, 0, 0], ["Cr", "2c", 0, 0.5, 0.25], ["Co", "2d", 0, 0.5, 0.75], ["P", "4e", 0, 0, 0.352]], "relaxed_in": "r²SCAN", "starting_structure": "a calculated one from the Alexandria database"}, "values": {"filled_shells": {"Cr 3d": {"electrons_per_atom": 5.2, "centre_eV": -2.38, "lower_mark_eV": -5.4, "upper_mark_eV": -0.7}, "Co 3d": {"electrons_per_atom": 8.0, "centre_eV": -1.9, "lower_mark_eV": -4.1, "upper_mark_eV": -0.5}, "P 3p": {"electrons_per_atom": 4.1, "centre_eV": -3.88, "lower_mark_eV": -5.4, "upper_mark_eV": -1.5}}, "states_at_the_fermi_level_per_eV_per_atom": 0.42, "mean_states_per_eV_per_atom_in_ranges_from_the_fermi_level": {"−1.5 to 0 eV": 0.9, "−0.3 to 0 eV": 0.61, "0 to 0.3 eV": 0.31, "0 to 1.5 eV": 0.57}, "shares_at_the_fermi_level_percent": {"Co 3d": 42, "P 3p": 22, "Cr 3d": 21, "Sr 4d": 8, "the rest": 7}, "states_at_the_fermi_level_per_eV_per_atom_of_its_element": {"Sr 4d": 0.16, "Cr 3d": 0.44, "Co 3d": 0.89, "P 3p": 0.23}}, "ground_state": {"method": "r²SCAN", "program": "our DFT code", "energy_above_hull_meV_per_atom": 0, "magnetic_order": "antiferromagnetic", "kind_of_order_is_decided_in_this_method": false}, "notes_on_the_results": {"notes": ["Within 1.5 eV of the Fermi level the density of states, per eV and atom and averaged over about 0.1 eV, is highest (1.31) at +1.20 eV. Within 1.5 eV of the Fermi level it is lowest (0.19) at +0.40 eV.", "The remaining notes are on the crystal's structure and ground state.", "The magnetic order is undecided, since the lowest states are too close to rank with confidence."]}, "run_times": {"this_property": ["Our DFT code, r²SCAN single point with density of states, 2 runs (10 atoms, 243 k-points, 1,734-point k-mesh for the density of states, spin-polarised): 31 to 35 s each on 16 vCPUs (AMD EPYC).", "Of these, the runs added for the analysis of the shells (methods run: r²SCAN) used 9.3 vCPU-minutes.", "Of these, the runs added for the analysis of the Fermi level (methods run: r²SCAN) used 8.3 vCPU-minutes.", "A calculation may also rest on runs that weren't added for it."]}}